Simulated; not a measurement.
{"formula": "K2PbNpSe4", "space_group": "P2/m", "property": "band gap", "method": {"name": "HSE06, without phonons or spin–orbit coupling", "program": "dft", "known_error": "We have no test on such magnets, and in our tests on four magnetic dioxides of actinides HSE06 missed the measured gap by 0.3 eV on average."}, "notes": ["Whether the gap is direct is judged in the zone of the magnetic cell, which is twice as large as the crystal's primitive cell and folds its bands.", "Spin–orbit coupling, which is left out, splits a partly filled f shell, and may change this gap markedly.", "The remaining notes are on the crystal's structure and ground state.", "A partly filled 5f shell has several states in r²SCAN, and a calculation can end in one that is up to 0.1 eV per atom above the lowest, with another gap and another ranking of the magnetic orders.", "The ground state's moments on neptunium are the spins alone, without the orbital moments that spin–orbit coupling brings. The real moments on neptunium, and their order, may be quite different, or they may vanish.", "r²SCAN puts the filled 5f levels of neptunium too high and the empty ones too low, so the real gap may be much wider than r²SCAN's.", "r²SCAN+rVV10 can choose the wrong magnetic order, or give one to a crystal that really has none."], "caution": "The crystal's structure or ground state is in some doubt; see the notes after the results.", "structure": {"cell": {"a": 7.55, "b": 4.294, "c": 7.855, "beta": 107.81}, "sites": [["K", "1a", 0, 0, 0], ["K", "1e", 0.5, 0.5, 0], ["Pb", "1f", 0, 0.5, 0.5], ["Np", "1g", 0.5, 0, 0.5], ["Se", "2m", 0.2628, 0, 0.7125], ["Se", "2n", 0.2806, 0.5, 0.2917]], "relaxed_in": "r²SCAN+rVV10", "starting_structure": "a calculated one from the Alexandria database"}, "values": {"band_gap_eV": 1.45, "gap_type": "indirect", "least_direct_gap_eV": 1.53, "band_gap_with_spin_orbit_eV": null}, "ground_state": {"method": "r²SCAN+rVV10", "program": "dft", "energy_above_hull_meV_per_atom": 0, "band_gap_eV": 0.8, "band_gap_with_spin_orbit_eV": 0.76, "magnetic_order": "antiferromagnetic", "kind_of_order_is_decided_in_this_method": false}, "notes_on_the_results": {"notes": ["HSE06 with spin–orbit coupling isn't set up here for magnets. The change that the coupling makes in r²SCAN+rVV10 would leave a gap of 1.41 eV, but what it does to this partly filled shell there needn't hold in HSE06.", "The remaining notes are on the crystal's structure and ground state.", "The magnetic order is undecided, since the lowest states are too close to rank with confidence.", "The gap depends on the order: in r²SCAN+rVV10 and on the same k-points, another state, with a net moment of 3.0 μB per formula unit, has a gap that is 0.10 eV narrower."]}, "run_times": {"this_property": ["HSE06 single point with band energies, 2 runs (16 atoms, 18 k-points, bands at 8 k-points, spin-polarised): 17 to 43 min each on 16 vCPUs (Intel Xeon).", "PBEsol+U single point, 2 runs (16 atoms, 6 k-points, spin-polarised): 15 to 34 s each on 4 vCPUs (Intel Xeon).", "PBEsol+U search for the lowest filling of the orbitals (16 atoms, 6 k-points, spin-polarised, light settings): 3.8 min on 4 vCPUs (Intel Xeon).", "Together these used 16 vCPU-hours."]}}